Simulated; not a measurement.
{"formula": "TiNbPt14", "space_group": "P4/mmm", "property": "orbital make-up of the electronic states", "method": {"name": "r²SCAN, with Löwdin's projections of the states", "program": "our DFT code", "known_error": "In our tests on 61 crystals, our DFT code and VASP agreed within 0.05 eV on a centre and 1 point on a share nine times in ten, but another choice of orbitals often changes a share by 10 to 60% of itself, and typically moves a centre by 0.1 eV, or by 0.3 for an early metal's d and 0.7 for a metal's p."}, "notes": ["Our DFT code projects the states on free atoms' orbitals, made orthogonal by Löwdin's method, and our own script averages over energy, so counts and shares are approximate.", "A shell's centre is the mean energy of the middle 80% of its filled states, over all its element's atoms, and its marks are the means around their 10% and 90% points. Its count includes its share of the bonds, so a formally empty shell has one too.", "Energies are from the Fermi level, and states are counted down to −12 eV, or −17 for Ti 3d and Nb 4d. A shell may have gaps between its marks, so its centre is a mean and needn't be a level. Weight in a distant band can pull a mark far out, and the centre too.", "Densities of states are of both spins, and are converged to about 5%, except beside narrow peaks and in dips. Those at the Fermi level are averaged over about 0.1 eV, so beside a steep edge they take in its tail.", "The rest of the states lies in shells that aren't named, such as most elements' outer s, or in no orbital, as between the atoms. Most metals' empty p shells aren't projected on, so their neighbours' counts and shares take in part of that weight.", "These states are calculated without spin–orbit coupling, which would split Pt 5d."], "structure": {"cell": {"a": 5.557, "c": 7.94}, "sites": [["Ti", "1a", 0, 0, 0], ["Nb", "1c", 0.5, 0.5, 0], ["Pt", "1b", 0, 0, 0.5], ["Pt", "1d", 0.5, 0.5, 0.5], ["Pt", "2e", 0, 0.5, 0.5], ["Pt", "2f", 0, 0.5, 0], ["Pt", "8r", 0.2491, 0.2491, 0.2417]], "relaxed_in": "r²SCAN", "starting_structure": "a calculated one from the Alexandria database"}, "values": {"filled_shells": {"Ti 3d": {"electrons_per_atom": 2.7, "centre_eV": -3.04, "lower_mark_eV": -6.2, "upper_mark_eV": -0.7}, "Nb 4d": {"electrons_per_atom": 4.0, "centre_eV": -3.89, "lower_mark_eV": -6.7, "upper_mark_eV": -1.0}, "Pt 5d": {"electrons_per_atom": 8.9, "centre_eV": -3.52, "lower_mark_eV": -6.1, "upper_mark_eV": -0.8}}, "states_at_the_fermi_level_per_eV_per_atom": 0.89, "mean_states_per_eV_per_atom_in_ranges_from_the_fermi_level": {"−1.5 to 0 eV": 1.04, "−0.3 to 0 eV": 1.03, "0 to 0.3 eV": 0.76, "0 to 1.5 eV": 0.63}, "shares_at_the_fermi_level_percent": {"Pt 5d": 86, "Ti 3d": 4, "Nb 4d": 3, "the rest": 7}, "states_at_the_fermi_level_per_eV_per_atom_of_its_element": {"Ti 3d": 0.54, "Nb 4d": 0.36, "Pt 5d": 0.88}}, "ground_state": {"method": "r²SCAN", "program": "our DFT code", "energy_above_hull_meV_per_atom": 37, "magnetic_order": "none"}, "notes_on_the_results": {"notes": ["Within 1.5 eV of the Fermi level the density of states, per eV and atom and averaged over about 0.1 eV, is highest (1.20) at −0.55 eV. Within 1.5 eV of the Fermi level it is lowest (0.28) at +0.55 eV."]}, "run_times": {"this_property": ["Our DFT code, r²SCAN single point with density of states (16 atoms, 245 k-points, 1,296-point k-mesh for the density of states): 36 s on 16 vCPUs (Intel Xeon)."]}}